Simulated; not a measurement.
{"formula": "PuBr2F4", "space_group": "P-1", "property": "magnetic ordering temperature, exchange couplings and magnons", "method": {"name": "r²SCAN linear response, with a classical Monte Carlo", "program": "The DFT code and UppASD 6.0.2", "known_error": "Our tests had too few crystals with such spins to give its error, but a weak ferromagnet's temperature can be over ten times too high."}, "notes": ["These values belong to the calculated collinear order, which may well not be the real one, and another order would have others.", "The spins are turned slightly, with all the electrons free to relax, and the energy is mapped on E = −Σ J e·e over pairs of unit vectors, so a positive J favours parallel spins.", "The response is on a k-mesh of 810 points, with 82 empty bands and a smearing of 0.1 eV.", "The Curie–Weiss temperature is much rougher than an ordering temperature, and can have the wrong sign where couplings compete.", "The remaining notes are on the crystal's structure and ground state.", "A partly filled 5f shell has several states in r²SCAN, and a calculation can end in one that is up to 0.1 eV per atom above the lowest, with another gap and another ranking of the magnetic orders.", "r²SCAN+rVV10 can give a metal moments that are too large, or that the real one lacks, and can choose the wrong order."], "caution": "Some of these results are doubtful; see the notes after them.", "structure": {"cell": {"a": 3.811, "b": 3.873, "c": 10.1, "alpha": 77.22, "beta": 89.09, "gamma": 87.93}, "sites": [["Pu", "1a", 0, 0, 0], ["Br", "2i", 0.0193, 0.4583, 0.3916], ["F", "2i", -0.0308, 0.5784, 0.8773], ["F", "2i", 0.5052, 0.8965, 0.1232]], "relaxed_in": "r²SCAN+rVV10", "starting_structure": "a calculated one from the Alexandria database"}, "values": {"curie_temperature_K": null}, "ground_state": {"method": "r²SCAN+rVV10", "program": "dft", "energy_above_hull_meV_per_atom": 83, "magnetic_order": "ferromagnetic", "kind_of_order_is_decided_in_this_method": false}, "notes_on_the_results": {"notes": ["Because of the f moments of Pu, none of the figures below is given as a value.", "An oxide or a halide without a gap is often a false metal, whose couplings can be far from the real crystal's.", "In this calculation it is a metal. Its spins are Pu 4.05 μB, with what they induce around them. Spin–orbit coupling is left out, and the functional describes the f moments of Pu badly, so what follows may be far from the truth.", "The chief couplings in meV, each with the first atom's number of such neighbours: Pu–Pu +1.32 (2 at 3.81 Å), +0.65 (2 at 3.87 Å), +0.07 (2 at 5.53 Å).", "All of one atom's couplings add up to: Pu +4.22 meV. The model fades them out between 7 and 14 Å, and each sum is of the faded ones, though the chief couplings are given whole.", "In the model this order is stable against every small turn, so no spiral, canting or other order lies lower.", "In a classical Monte Carlo (UppASD) it orders at 8.3 K, against 16 K in mean field. In one direction its order has next to no stiffness, since its layers or chains are hardly coupled or since couplings cancel, and a lone layer or chain of such spins never quite orders. So the Monte Carlo's figure is only an estimate: the temperature at which the order spreads across the finite sample that was simulated, or across one of its layers. Whether and where the real crystal orders would depend on its anisotropy and on quantum fluctuations, which are left out. The Curie–Weiss temperature is +16 K.", "Magnons, by UppASD's linear spin-wave theory without anisotropy: their band is 3.9 meV wide, and the stiffness D of ħω = Dq² is 3.5 meV Å², the geometric mean of three principal values that run from 0.64 to 11. That is an exchange stiffness A of 0.04 pJ/m. The higher magnons would be broadened by the electrons' spin flips.", "The remaining notes are on the crystal's structure and ground state.", "The ground state's moments on plutonium are the spins alone, without the orbital moments that spin–orbit coupling brings. The real moments on plutonium, and their order, may be quite different, or they may vanish.", "The magnetic order is undecided, since the lowest states are too close to rank with confidence.", "r²SCAN puts the filled 5f levels of plutonium too high and the empty ones too low, which can close a gap, and then makes its magnetic order unreliable. Such salts are usually insulators, so the real crystal may well have a gap."]}, "run_times": {"this_property": ["r²SCAN single point (7 atoms, 112 k-points, spin-polarised, light settings): 27 s on 4 vCPUs (AMD EPYC).", "r²SCAN single point with exchange couplings (7 atoms, 810 k-points, spin-polarised): 19 min on 16 vCPUs (Intel Xeon).", "UppASD, classical Heisenberg Monte Carlo temperature scan with the model's ground state and spin waves (1 spin and 40 couplings per cell, supercells of some thousands of spins): 30 s on 16 vCPUs (AMD EPYC).", "Together these used 5.2 vCPU-hours."]}}